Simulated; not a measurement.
{"material": "amorphous Si₈₉Al₁₁ oxide", "nominal_atomic_percent": {"Al": 3.74, "O": 66.04, "Si": 30.22}, "how_its_cells_were_made": "The learned potential PET-MAD-S 1.6 cooled 6 melts of about 101 atoms (starting temperature 3900 to 4500 K) at 85 to 99 K/ps, with its pressure corrected to DFT's, to 45% of their starting temperature, and then to 300 K in a few ps. VASP, in r²SCAN+rVV10 without spin, then relaxed each glass's atoms and volume at 0 K. Springs kept the hot anions from pairing. So fast a quench leaves more disorder than a real glass has, and the composition may really crystallise or unmix.", "cell": "Number 1 of 6. One cell's values scatter about the glass's.", "atoms_in_the_cell": {"Al": 4, "O": 66, "Si": 30}, "structure": {"method": "A learned potential's quench, last relaxed in r²SCAN+rVV10 by our DFT code.", "cubic_cell_side_angstrom": 11.45, "positions_angstrom": {"Al": [[5.04, 8.67, 9.79], [4.17, 10.34, 0.29], [6.98, 10.67, 9.87], [4.89, 2.06, 0.01]], "O": [[0.01, 1.7, 2.1], [10.6, 8.11, 7.07], [3.21, 5.84, 0.84], [3.37, 9.64, 10.28], [2.71, 6.4, 6.86], [10.16, 3.96, 1.9], [4.88, 10.79, 5.55], [6.56, 1.37, 2.59], [10.88, 0.79, 10.51], [5.81, 5.55, 1.05], [6.16, 7.99, 1.97], [9.08, 1.78, 3.21], [3.32, 8.85, 6.34], [4.3, 2.3, 9.83], [4.63, 4.86, 10.23], [3.8, 9.3, 1.61], [0.59, 4.98, 6.42], [4.13, 0.97, 3.58], [0.35, 3.6, 8.69], [4.39, 7.78, 8.46], [8.61, 11.06, 10.91], [4.34, 4.02, 7.73], [10.86, 6.17, 2.96], [4.6, 8.54, 4.08], [5.7, 10.14, 10.9], [1.74, 6.06, 4.36], [11.44, 1.24, 5.15], [6.78, 0.57, 8.85], [2.95, 4.12, 5.55], [8.29, 10.86, 2.08], [1.55, 0.14, 0.67], [6.65, 9.15, 8.92], [10.72, 10.71, 1.34], [5.96, 8.48, 6.31], [8.12, 7.47, 7.48], [9.22, 1.87, 0.7], [7.85, 10.1, 6.95], [6.51, 3.36, 8.92], [0.54, 10.18, 5.9], [1.65, 7.72, 11.08], [1.72, 1.32, 9.73], [7.7, 11.43, 4.56], [9.27, 8.76, 0.52], [9.27, 0.69, 6.48], [1.85, 8.3, 8.51], [10.2, 3.18, 6.65], [0.09, 8.07, 4.53], [9.69, 6.17, 0.52], [2.45, 0.35, 5.44], [0.86, 10.13, 10.07], [2.32, 2.41, 7.44], [10.04, 5.6, 7.92], [5.73, 10.46, 2.74], [9.65, 7.56, 9.62], [4.97, 7.58, 11.1], [1.01, 11.05, 3.35], [6.6, 1.83, 11.11], [8.73, 2.04, 9.58], [4.35, 3.38, 0.97], [7.47, 7.16, 11.16], [0.04, 1.18, 7.76], [4.45, 1.95, 6.01], [4.48, 0.56, 0.99], [1.53, 7.48, 2.23], [9.61, 9.74, 5.14], [0.68, 5.48, 0.77]], "Si": [[0.92, 0.21, 10.59], [9.37, 1.17, 10.74], [10.71, 5.43, 1.53], [0.99, 11.42, 4.95], [2.01, 5.41, 5.8], [7.92, 0.64, 3.1], [7.12, 8.74, 7.38], [4.69, 9.18, 5.56], [5.2, 0.5, 2.5], [9.64, 7.17, 8.02], [3.54, 3.12, 6.67], [4.0, 0.65, 5.17], [7.07, 1.99, 9.56], [8.61, 10.86, 5.76], [9.22, 10.3, 0.92], [3.09, 7.8, 7.56], [10.0, 2.38, 2.02], [1.83, 6.65, 0.85], [5.04, 8.99, 2.59], [10.93, 8.97, 5.71], [10.58, 1.61, 6.49], [1.13, 2.16, 8.46], [11.0, 4.36, 7.46], [1.92, 8.89, 10.0], [0.7, 6.97, 3.53], [9.05, 7.38, 11.14], [4.91, 3.66, 9.19], [4.46, 4.88, 0.42], [6.12, 7.08, 0.61], [0.49, 0.16, 1.93]]}}, "density": {"method": "The volume that VASP's r²SCAN+rVV10 gave after the learned potential's quench.", "known_error": "It was 4% from the measured density (root mean square) in 45 oxide glasses and dense films.", "g_per_cm3": 2.22}, "thermal_conductivity": {"method": "Calculated by the harmonic theory of Allen and Feldman, in r²SCAN+rVV10 without spin, by our plane-wave PAW DFT code. That relaxed the cell's atoms again at its volume, to 0.003 eV/Å, and found its force constants by perturbation theory, at 500 eV and Γ. They were interpolated to 4×4×4 wavevectors, with the long-ranged forces of the Born charges. A mode's diffusivity sums its couplings to the others by the heat flux, and we gave that sum's delta function a Gaussian's standard deviation of 1.5 meV, which is four spacings of the lower half of the modes. The modes have Bose–Einstein statistics, and the structure is frozen at every temperature. Anharmonicity, the long free paths of sound waves, any electrons' heat and a film's interfaces are left out.", "known_error": "It usually reads low, and it failed its check on films. For about 55 bulk oxide glasses at room temperature, it gave a median 0.8 of the measured value, and 0.65 to 1.1 for eight in ten. About a quarter of those were measured as diffusivities, which we multiplied by our own heat capacities. For 19 oxide and nitride films the median was 0.8 too, but that range was 0.5 to 1.6, and it predicted the changes between one laboratory's films no better than assuming none. In–Zn and In–Ga–Zn oxides read 0.45 to 0.75, and no oxide of Hf or Zr could be checked. Other temperatures are nearly unchecked, and the cold values can be much lower still, as Si₃N₄'s was at 100 K.", "at_300_k_w_per_m_k": 0.891, "along_x_y_and_z_at_300_k_w_per_m_k": [0.772, 1.02, 0.881], "by_temperature_w_per_m_k": {"100 K": 0.439, "150 K": 0.612, "200 K": 0.734, "250 K": 0.823, "300 K": 0.891, "400 K": 0.985, "500 K": 1.04, "600 K": 1.08}}, "dielectric_response": {"method": "Perturbation theory in r²SCAN+rVV10 by our DFT code, on a shifted 2×2×2 mesh, with the ions' part from the harmonic modes at Γ. One soft mode can dominate that part in a cell.", "known_error": "These weren't themselves checked against measurements. In 356 oxide cells both constants were a median 2% above those of a method in VASP, whose static constant erred by about 25% against measured oxides. That one was 1.6 to 1.8 times too high for five of nine films with much La or Zr, and only 0.4 to 0.6 of the four highest measured constants, those of Nb₂O₅, SrTa₂O₆, LaLuO₃ and a bismuth borate.", "electronic_dielectric_constant": 2.15, "static_dielectric_constant": 3.95, "mean_born_charges_e": {"Al": 2.56, "O": -1.6, "Si": 3.18}}, "run_times": ["r²SCAN+rVV10 relaxation, perturbation theory with a field and Allen–Feldman sums in our DFT code (100 atoms): 420 s on 16 vCPUs (AMD EPYC)."]}